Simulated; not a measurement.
{"material": "amorphous Zr₆₂Si₃₈", "family": "amorphous metals", "design": {"base": "Zr", "second": "Si", "second_percent": 38, "third": null, "third_percent": 0, "fourth": null, "fourth_percent": 0}, "nominal_atomic_percent": {"Si": 38.0, "Zr": 62.0}, "method": "One cell of this glass, which learned potentials quenched from the melt and DFT then relaxed. One cell's values scatter about the glass's. So fast a quench leaves more disorder than a real glass has, and the composition may really crystallise or unmix. VASP then calculated the cells in r²SCAN at one k-point, without spin. A cell counts as relaxed if no force is over 0.15 eV/Å. For the moduli, our DFT code relaxed the atoms of this cell further, to a tolerance of 0.01 eV/Å, in r²SCAN at one k-point, at VASP's volume and with spin treated as in VASP. No atom moved by more than 0.04 Å. Our DFT code then relaxed the atoms again under each of six strains, at ±1%. A cell gives no moduli if an atom then moves by over 0.15 Å. One k-point is coarse for a metal, so a finer mesh could move the moduli either way. The moduli are Voigt's averages, an upper bound. Neighbours are counted within the mean of their solid-angle shells, and their means are over the atoms. The mean bond length averages each kind of bond's median. The formation energy is from the elements' crystals and molecules, whose runs had their own cutoff and k-meshes, with no correction.", "check_against_measurements": {"summary": "Against measurements on amorphous metals, this method's mean error, and its root-mean-square error in a change, were: density 3% high and 9% (31 cases); Young's modulus 9% low and 17% (58 cases, and 2 with no value). Over amorphous materials of all sorts, they were 1% high and 2% for 50 bond lengths, and 1% high and 13% for 53 coordination numbers. No formation energy or thermal conductivity was compared. Magnetisations were compared almost only for alloys rich in Fe, Co and Ni. The spins start parallel, so a dilute alloy can keep a moment here and really be no ferromagnet, as Co₄₅Y₅₅ did, with 0.12 T. Moduli for which DFT relaxed the atoms under strain, as here, weren't compared with measurements. In those that were, a learned potential proposed how the atoms shift, which relaxes them less fully, and so gives stiffer values. So this record's method is probably further below measured moduli, on average, than that comparison shows.", "properties": {"density": {"bar": "missed, with an error in a change of 9%, against a bar of 5.5% and 80% for predicting no change", "least_change_taken_as_resolved": "10%"}, "Young's modulus": {"bar": "unchecked", "least_change_taken_as_resolved": "22%"}}}, "atoms_in_the_cell": {"Si": 38, "Zr": 62}, "density_g_per_cm3": 5.687, "youngs_modulus_gpa": 127.947, "mean_coordination": 11.78, "mean_bond_length_angstrom": 3.031, "formation_energy_ev_per_atom": -0.615, "bulk_modulus_gpa": 118.695, "shear_modulus_gpa": 48.452, "failures": [], "structure_from_the_learned_potential": {"cubic_cell_side_angstrom": 12.517, "positions_angstrom": {"Si": [[10.691, 5.343, 6.802], [8.449, 11.126, 5.92], [2.429, 4.553, 5.047], [1.009, 1.408, 11.464], [10.294, 4.359, 1.803], [12.141, 0.934, 4.112], [9.273, 9.791, 1.197], [9.924, 0.015, 4.793], [11.862, 4.035, 9.66], [7.913, 7.151, 3.761], [2.701, 2.319, 2.726], [4.841, 5.035, 9.933], [2.325, 2.359, 8.101], [5.806, 8.682, 11.413], [11.425, 7.925, 2.994], [4.248, 3.538, 11.736], [6.091, 0.832, 9.977], [11.75, 9.266, 10.191], [2.004, 7.442, 0.96], [8.951, 10.889, 9.752], [7.069, 1.969, 2.815], [5.955, 11.741, 5.524], [7.5, 1.87, 8.26], [3.918, 7.879, 2.459], [0.705, 6.206, 4.16], [9.118, 0.587, 0.746], [2.839, 9.727, 9.587], [6.709, 5.859, 1.54], [0.107, 5.291, 11.462], [1.077, 10.925, 1.17], [2.077, 10.042, 5.617], [8.713, 4.119, 6.064], [5.399, 11.336, 1.451], [3.512, 12.108, 5.639], [8.724, 6.57, 9.177], [11.975, 11.344, 8.775], [1.699, 6.575, 8.175], [5.413, 7.196, 6.926]], "Zr": [[6.743, 9.089, 5.412], [9.235, 8.511, 11.182], [4.968, 3.36, 4.804], [0.135, 1.006, 1.431], [9.982, 9.41, 7.751], [7.823, 4.41, 3.622], [6.714, 3.334, 10.486], [1.453, 7.652, 10.865], [2.793, 5.39, 2.631], [12.42, 1.523, 8.962], [7.454, 10.998, 11.972], [7.723, 11.697, 3.009], [5.1, 3.59, 1.754], [3.436, 9.582, 0.292], [8.506, 6.823, 6.443], [8.113, 3.467, 0.597], [4.303, 6.314, 0.027], [6.598, 4.724, 7.712], [2.797, 7.349, 5.699], [2.183, 12.001, 7.983], [9.928, 5.382, 11.443], [2.08, 4.454, 9.946], [5.358, 6.3, 4.191], [4.887, 1.354, 7.315], [7.008, 6.278, 11.289], [1.251, 11.249, 10.955], [11.957, 8.878, 0.403], [0.225, 3.543, 3.37], [4.425, 9.946, 7.211], [11.518, 6.686, 9.04], [9.853, 1.962, 2.945], [9.487, 3.753, 8.637], [11.233, 2.785, 12.147], [12.104, 11.329, 5.97], [8.764, 1.129, 10.608], [1.793, 12.034, 3.52], [7.68, 1.503, 5.538], [9.562, 9.276, 4.213], [10.899, 2.478, 5.925], [3.102, 0.35, 0.709], [6.577, 8.67, 1.69], [4.794, 11.115, 10.386], [10.488, 5.633, 4.197], [4.798, 0.744, 3.504], [10.826, 11.582, 11.636], [9.305, 6.919, 1.467], [12.398, 5.963, 1.471], [3.701, 4.655, 7.366], [6.972, 8.671, 8.878], [9.805, 0.234, 7.756], [0.56, 4.421, 7.008], [11.186, 11.25, 2.627], [11.935, 7.752, 5.93], [1.353, 8.869, 3.171], [7.0, 11.635, 8.087], [6.117, 1.134, 0.201], [0.934, 9.14, 7.99], [1.953, 1.886, 5.54], [4.353, 10.178, 3.763], [4.105, 7.442, 9.336], [3.439, 1.472, 10.302], [1.869, 3.544, 0.453]]}}, "structure_relaxed_by_dft": {"cubic_cell_side_angstrom": 12.521, "positions_angstrom": {"Si": [[10.69, 5.411, 6.802], [8.451, 11.12, 5.92], [2.401, 4.59, 5.106], [0.937, 1.414, 11.474], [10.26, 4.3, 1.799], [12.139, 0.888, 4.131], [9.39, 9.694, 1.302], [9.946, 12.5, 4.771], [11.903, 3.997, 9.742], [7.895, 7.079, 3.727], [2.718, 2.33, 2.701], [4.908, 5.17, 9.954], [2.336, 2.375, 8.064], [5.74, 8.679, 11.439], [11.439, 7.958, 2.978], [4.321, 3.605, 11.681], [5.913, 1.025, 9.76], [11.777, 9.309, 10.197], [2.007, 7.422, 0.96], [8.902, 10.814, 9.802], [7.092, 1.902, 2.707], [5.975, 11.747, 5.497], [7.505, 1.942, 8.147], [3.884, 7.88, 2.491], [0.691, 6.214, 4.164], [8.78, 0.684, 0.672], [2.929, 9.837, 9.645], [6.71, 5.887, 1.633], [0.146, 5.33, 11.477], [1.027, 10.952, 1.175], [2.095, 10.027, 5.637], [8.704, 4.122, 6.061], [5.379, 11.327, 1.404], [3.527, 12.146, 5.648], [8.721, 6.531, 9.183], [11.969, 11.344, 8.781], [1.687, 6.607, 8.161], [5.395, 7.262, 6.902]], "Zr": [[6.764, 9.096, 5.383], [9.36, 8.439, 11.175], [4.988, 3.42, 4.806], [0.255, 1.058, 1.5], [9.966, 9.423, 7.729], [7.896, 4.327, 3.586], [6.765, 3.423, 10.383], [1.499, 7.677, 10.834], [2.761, 5.356, 2.64], [12.438, 1.498, 8.935], [7.527, 10.829, 12.138], [7.741, 11.636, 2.985], [5.113, 3.603, 1.768], [3.409, 9.579, 0.291], [8.496, 6.843, 6.419], [8.028, 3.553, 0.554], [4.355, 6.329, 0.086], [6.602, 4.78, 7.664], [2.801, 7.356, 5.699], [2.166, 12.061, 7.979], [9.956, 5.341, 11.417], [2.14, 4.514, 9.928], [5.356, 6.296, 4.157], [4.895, 1.457, 7.207], [7.075, 6.363, 11.412], [1.215, 11.257, 10.966], [12.069, 8.818, 0.372], [0.184, 3.554, 3.447], [4.425, 10.012, 7.241], [11.553, 6.684, 9.062], [9.9, 1.843, 2.829], [9.562, 3.723, 8.627], [10.986, 2.536, 12.109], [12.123, 11.329, 6.013], [8.509, 0.95, 10.559], [1.821, 12.005, 3.567], [7.725, 1.467, 5.45], [9.51, 9.183, 4.254], [10.849, 2.435, 5.917], [3.073, 0.304, 0.716], [6.579, 8.669, 1.764], [4.93, 11.236, 10.581], [10.487, 5.662, 4.195], [4.804, 0.73, 3.493], [10.788, 11.637, 11.882], [9.334, 6.841, 1.454], [12.416, 5.921, 1.512], [3.689, 4.675, 7.399], [6.995, 8.684, 8.89], [9.788, 0.194, 7.806], [0.523, 4.379, 7.081], [11.336, 11.086, 2.773], [11.988, 7.795, 5.928], [1.377, 8.892, 3.183], [6.996, 11.678, 8.074], [6.005, 1.135, 0.072], [0.981, 9.183, 8.027], [1.942, 1.913, 5.471], [4.355, 10.213, 3.751], [4.117, 7.521, 9.307], [3.377, 1.525, 10.335], [1.926, 3.499, 0.348]]}}, "run_times": ["tight r²SCAN relaxation in our DFT code, 6 runs (100 atoms): 15 to 27 s each on 16 vCPUs (AMD EPYC).", "r²SCAN relaxations in our DFT code at a strain of each sign, 27 runs (100 atoms): 33 to 131 s each on 16 vCPUs (AMD EPYC, Intel Xeon)."]}